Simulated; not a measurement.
{"material": "amorphous As₃₅Ge₂₃Se₄₂", "nominal_atomic_percent": {"As": 35.0, "Ge": 23.0, "Se": 42.0}, "how_its_cells_were_made": "A learned potential (a NEP) cooled 6 melts of about 99 atoms (starting temperature 1200 K) at 0.7 K/ps, under 0.3 GPa, and another, PET-MAD, annealed them. VASP, in r²SCAN+rVV10 without spin, then relaxed each glass's atoms and volume at 0 K. The melts were cooled under a load, which was chosen to bring six trial glasses near their measured densities. So fast a quench leaves more disorder than a real glass has, and the composition may really crystallise or unmix.", "cell": "Number 2 of 6. One cell's values scatter about the glass's.", "atoms_in_the_cell": {"As": 34, "Ge": 23, "Se": 41}, "structure": {"method": "A learned potential's quench, last relaxed in r²SCAN+rVV10 by our DFT code.", "cubic_cell_side_angstrom": 14.116, "positions_angstrom": {"As": [[11.76, 4.4, 7.04], [8.51, 3.69, 2.07], [3.23, 5.63, 1.59], [0.55, 12.15, 8.42], [0.05, 10.04, 7.31], [0.95, 8.27, 8.79], [10.16, 13.56, 9.43], [0.91, 4.2, 0.1], [1.24, 10.48, 3.51], [2.14, 9.49, 10.6], [4.84, 2.11, 8.63], [13.11, 8.19, 10.38], [4.63, 3.98, 6.99], [0.01, 10.04, 11.74], [2.51, 11.78, 9.89], [3.76, 7.74, 7.43], [5.55, 13.88, 2.89], [3.98, 9.69, 1.27], [1.65, 10.37, 1.08], [6.46, 3.36, 10.06], [4.21, 7.33, 0.12], [0.12, 5.69, 12.36], [11.16, 11.38, 10.13], [5.35, 6.76, 2.18], [2.34, 3.89, 5.99], [8.83, 13.1, 7.41], [12.88, 10.41, 3.48], [5.6, 4.76, 12.04], [13.42, 12.14, 10.57], [6.76, 10.99, 13.74], [4.39, 5.7, 8.74], [2.07, 5.09, 9.37], [0.58, 8.21, 0.46], [4.43, 10.58, 13.08]], "Ge": [[0.71, 2.48, 12.53], [6.37, 4.67, 1.4], [12.15, 9.67, 8.67], [12.61, 8.88, 1.51], [10.91, 11.86, 1.05], [11.69, 1.19, 13.78], [9.73, 6.83, 8.87], [12.83, 4.15, 1.1], [7.72, 9.01, 11.52], [1.28, 6.94, 2.39], [1.37, 1.67, 6.54], [8.68, 12.48, 4.13], [3.71, 12.56, 1.7], [3.5, 0.81, 3.83], [7.56, 4.46, 5.64], [9.49, 1.01, 6.17], [11.4, 6.82, 2.2], [7.25, 7.89, 6.22], [2.8, 2.76, 9.73], [5.28, 9.34, 8.58], [10.62, 6.99, 4.61], [11.71, 1.9, 6.9], [8.5, 2.65, 12.73]], "Se": [[7.29, 9.92, 7.44], [11.16, 5.52, 0.13], [8.33, 7.71, 4.14], [6.32, 12.37, 4.59], [2.11, 0.28, 2.02], [7.73, 11.38, 11.52], [13.45, 1.37, 5.32], [10.19, 4.52, 5.14], [2.89, 14.07, 5.95], [12.08, 0.83, 8.98], [3.0, 3.21, 3.83], [10.3, 13.41, 13.48], [13.35, 5.49, 3.1], [7.69, 2.33, 6.87], [4.28, 12.95, 13.47], [1.51, 8.25, 4.35], [7.65, 8.67, 13.84], [13.81, 0.44, 13.03], [9.76, 7.87, 11.01], [6.49, 3.23, 3.38], [9.97, 11.59, 5.93], [4.39, 11.54, 8.4], [5.66, 8.22, 10.67], [1.02, 1.41, 8.85], [9.09, 11.01, 2.32], [11.96, 2.09, 1.87], [11.39, 9.93, 13.88], [13.7, 3.81, 10.9], [9.46, 0.58, 3.82], [7.17, 1.38, 11.22], [10.93, 8.1, 7.3], [5.05, 7.48, 5.45], [12.73, 12.55, 2.35], [2.89, 1.82, 11.9], [2.41, 6.02, 11.54], [10.59, 4.6, 9.12], [7.97, 4.97, 12.48], [8.24, 1.71, 0.77], [7.62, 6.22, 7.92], [5.05, 3.39, 13.96], [10.81, 2.66, 12.14]]}}, "density": {"method": "The volume that VASP's r²SCAN+rVV10 gave after the learned potential's quench.", "known_error": "It was about 4% under the measured density in 32 chalcogenide glasses and films.", "g_per_cm3": 4.4}, "thermal_conductivity": {"method": "Calculated by the harmonic theory of Allen and Feldman, in r²SCAN+rVV10 without spin, by our plane-wave PAW DFT code. That relaxed the cell's atoms again at its volume, to 0.003 eV/Å, and found its force constants by perturbation theory, at 300 eV and Γ. They were interpolated to 4×4×4 wavevectors, with the long-ranged forces of the Born charges. A mode's diffusivity sums its couplings to the others by the heat flux, and we gave that sum's delta function a Gaussian's standard deviation of 0.46 meV, which is four spacings of the lower half of the modes. The modes have Bose–Einstein statistics, and the structure is frozen at every temperature. Anharmonicity, the long free paths of sound waves, any electrons' heat and a film's interfaces are left out.", "known_error": "It usually reads low, and it failed its check on changes. For about 35 chalcogenide glasses and films at room temperature, it gave a median of about 0.75 of the measured value, and 0.6 to 1.15 for eight in ten. Most bulk selenides read about 0.7, as did Ge₂Sb₂Te₅, the best-measured film, while one laboratory's films and two Te-rich glasses mostly read high. It followed the changes among bulk Ge–Ga–Se glasses, but among like tellurides it did worse than assuming none. Other temperatures are unchecked, and many such glasses soften or crystallise below 600 K.", "at_300_k_w_per_m_k": 0.146, "along_x_y_and_z_at_300_k_w_per_m_k": [0.173, 0.137, 0.129], "by_temperature_w_per_m_k": {"100 K": 0.131, "150 K": 0.139, "200 K": 0.143, "250 K": 0.145, "300 K": 0.146, "400 K": 0.147, "500 K": 0.148, "600 K": 0.148}}, "dielectric_response": {"method": "Perturbation theory in r²SCAN+rVV10 by our DFT code, on one shifted k-point, with the ions' part from the harmonic modes at Γ. One soft mode can dominate that part in a cell.", "known_error": "These weren't checked against measurements, and defect levels in a quenched cell's gap can inflate them. In 99 chalcogenide cells the electronic constant was a median 6% above that of a method in VASP, and the static one 9%.", "electronic_dielectric_constant": 8.53, "static_dielectric_constant": 12.0, "mean_born_charges_e": {"As": 0.22, "Ge": 2.13, "Se": -1.38}}, "run_times": ["r²SCAN+rVV10 relaxation, perturbation theory with a field and Allen–Feldman sums in our DFT code (98 atoms): 1,042 s on 16 vCPUs (AMD EPYC)."]}